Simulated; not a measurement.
{"material": "amorphous Ge₁₀Te₉₀", "nominal_atomic_percent": {"Ge": 10.0, "Te": 90.0}, "how_its_cells_were_made": "A learned potential (a NEP) cooled 6 melts of about 100 atoms (starting temperature 1200 K) at 0.7 K/ps, under 0.3 GPa, and another, PET-MAD, annealed them. VASP, in r²SCAN+rVV10 without spin, then relaxed each glass's atoms and volume at 0 K. The melts were cooled under a load, which was chosen to bring six trial glasses near their measured densities. So fast a quench leaves more disorder than a real glass has, and the composition may really crystallise or unmix.", "cell": "Number 5 of 6. One cell's values scatter about the glass's.", "atoms_in_the_cell": {"Ge": 10, "Te": 90}, "structure": {"method": "A learned potential's quench, last relaxed in r²SCAN+rVV10 by our DFT code.", "cubic_cell_side_angstrom": 15.378, "positions_angstrom": {"Ge": [[13.06, 10.28, 3.28], [6.8, 7.27, 3.39], [13.54, 11.26, 0.04], [15.13, 6.11, 3.05], [5.88, 14.98, 6.45], [6.43, 14.04, 13.55], [8.19, 12.63, 8.49], [11.9, 4.85, 4.85], [14.4, 4.46, 11.65], [11.07, 15.0, 0.16]], "Te": [[12.77, 3.24, 8.4], [12.96, 2.38, 5.21], [8.19, 4.27, 1.14], [4.96, 2.58, 10.49], [6.99, 0.81, 14.91], [7.23, 15.06, 8.71], [9.04, 7.21, 1.91], [3.24, 5.51, 7.62], [10.62, 4.0, 15.1], [0.43, 11.32, 8.7], [7.63, 7.52, 7.88], [14.92, 5.04, 14.16], [6.83, 5.31, 14.13], [10.34, 1.44, 5.39], [5.88, 11.81, 14.91], [8.59, 4.3, 10.52], [13.3, 1.79, 2.31], [3.02, 10.55, 11.21], [4.21, 14.58, 12.19], [8.6, 13.78, 12.09], [0.6, 2.42, 11.12], [11.89, 6.99, 10.36], [0.6, 6.5, 5.49], [0.88, 3.68, 2.65], [3.48, 13.09, 2.82], [4.76, 6.23, 5.2], [5.4, 9.33, 7.68], [10.48, 5.52, 8.21], [11.06, 1.15, 8.77], [12.98, 13.07, 11.38], [4.47, 8.87, 13.01], [10.98, 11.05, 4.71], [0.36, 8.24, 1.56], [7.38, 11.26, 10.7], [7.44, 11.51, 6.26], [1.03, 3.64, 5.42], [9.31, 4.33, 5.16], [0.52, 10.74, 14.37], [2.84, 13.36, 0.1], [0.11, 14.1, 12.1], [12.38, 7.89, 13.35], [3.18, 4.52, 11.4], [15.18, 14.63, 14.82], [9.49, 0.78, 13.54], [12.47, 9.01, 0.93], [1.37, 2.27, 14.65], [5.34, 6.62, 11.63], [14.45, 13.71, 8.86], [11.71, 12.51, 14.07], [3.47, 4.09, 14.51], [0.4, 14.54, 5.43], [13.11, 1.16, 14.58], [8.01, 10.08, 14.57], [7.29, 0.42, 4.34], [11.89, 3.75, 11.94], [5.36, 7.0, 0.46], [5.18, 2.82, 2.82], [3.82, 8.96, 4.73], [6.44, 9.91, 3.25], [1.63, 6.8, 13.54], [8.92, 7.17, 11.12], [14.74, 6.44, 9.98], [2.38, 14.37, 7.43], [12.56, 5.92, 2.58], [8.02, 13.57, 2.78], [10.75, 13.32, 2.97], [3.69, 0.62, 15.26], [14.15, 12.47, 2.27], [3.09, 8.82, 2.01], [9.91, 10.19, 11.47], [6.25, 4.49, 8.89], [12.67, 6.49, 6.69], [11.18, 10.07, 8.99], [10.59, 2.05, 1.92], [4.69, 12.67, 6.3], [3.65, 4.97, 1.94], [10.79, 12.81, 8.55], [3.93, 1.33, 6.68], [4.52, 12.69, 10.14], [12.18, 0.96, 11.54], [15.16, 9.45, 4.75], [2.03, 15.36, 3.43], [14.09, 9.65, 7.35], [0.05, 2.15, 8.42], [9.05, 10.11, 1.87], [3.13, 7.99, 8.81], [5.94, 3.43, 5.52], [9.83, 6.82, 13.8], [8.82, 7.36, 5.26], [0.14, 8.85, 12.34]]}}, "density": {"method": "The volume that VASP's r²SCAN+rVV10 gave after the learned potential's quench.", "known_error": "It was about 4% under the measured density in 32 chalcogenide glasses and films.", "g_per_cm3": 5.58}, "thermal_conductivity": {"method": "Calculated by the harmonic theory of Allen and Feldman, in r²SCAN+rVV10 without spin, by our plane-wave PAW DFT code. That relaxed the cell's atoms again at its volume, to 0.003 eV/Å, and found its force constants by perturbation theory, at 300 eV and Γ. They were interpolated to 4×4×4 wavevectors. The long-ranged forces of the Born charges are left out in this cell, and the levels there are smeared by 0.05 eV. A mode's diffusivity sums its couplings to the others by the heat flux, and we gave that sum's delta function a Gaussian's standard deviation of 0.26 meV, which is four spacings of the lower half of the modes. The modes have Bose–Einstein statistics, and the structure is frozen at every temperature. Anharmonicity, the long free paths of sound waves, any electrons' heat and a film's interfaces are left out.", "known_error": "It usually reads low, and it failed its check on changes. For about 35 chalcogenide glasses and films at room temperature, it gave a median of about 0.75 of the measured value, and 0.6 to 1.15 for eight in ten. Most bulk selenides read about 0.7, as did Ge₂Sb₂Te₅, the best-measured film, while one laboratory's films and two Te-rich glasses mostly read high. It followed the changes among bulk Ge–Ga–Se glasses, but among like tellurides it did worse than assuming none. Other temperatures are unchecked, and many such glasses soften or crystallise below 600 K.", "at_300_k_w_per_m_k": 0.131, "along_x_y_and_z_at_300_k_w_per_m_k": [0.127, 0.119, 0.148], "by_temperature_w_per_m_k": {"100 K": 0.125, "150 K": 0.129, "200 K": 0.13, "250 K": 0.131, "300 K": 0.131, "400 K": 0.132, "500 K": 0.132, "600 K": 0.132}, "notes_on_the_results": {"cautions": ["Its response to a field was very uneven, or off by over 10% by the program's estimate, so it was run again without the field."]}}, "run_times": ["r²SCAN+rVV10 relaxation, perturbation theory with a field and Allen–Feldman sums in our DFT code (100 atoms): 3,817 s on 16 vCPUs (AMD EPYC).", "r²SCAN+rVV10 relaxation, perturbation theory and Allen–Feldman sums in our DFT code (100 atoms): 3,431 s on 16 vCPUs (AMD EPYC)."]}